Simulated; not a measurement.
{"series": "Responses to fields and strains: GaN with 8 X on cation sites and 8 Zr on cation sites, in a cell of 48 formula units, stress-free", "what_changes": "the element X", "about": "These values are gathered from the members' own records, and the series may have further members that aren't given here. A pair of members is compared in the methods that have both. The methods disagree on it if two put it in opposite orders, each by more than any stated margin, and it's otherwise too close to tell if one is within that margin. Signs are counted likewise. A percentage is null where the mean size is within the margin. Agreement between methods doesn't show that they're right.", "quantities": [{"quantity": "the wurtzite phase's static permittivity along c", "methods_and_checks": ["DFT, for one domain at 0 K, from structures that the learned potential PET-MAD proposed. Each functional has its own relaxations. Against measurements, the static permittivity of stress-free cells in r²SCAN+rVV10 had errors of +0 to +1% (2 values) in GaN."], "members": [{"member": "Mg", "r²SCAN+rVV10": 13.51, "r²SCAN": 13.47, "PBEsol": 14.3, "LDA": 14.11, "HSE06": 13.2}, {"member": "Ca", "r²SCAN+rVV10": 14.35, "r²SCAN": 14.63, "PBEsol": 15.21, "LDA": 14.66, "HSE06": 14.45}, {"member": "Zn", "r²SCAN+rVV10": 14.94, "r²SCAN": 14.95, "PBEsol": 16.06, "LDA": 15.77, "HSE06": 14.62}, {"member": "Be", "r²SCAN+rVV10": 16.25, "r²SCAN": 16.15, "PBEsol": 17.4, "LDA": 17.28, "HSE06": 16.19}, {"member": "Sr", "note": "No value in r²SCAN+rVV10. It had 1 of its 24 columns turn over."}], "agreement": {"margin": 0.05, "all methods": {"on_each_member's_sign": {"agree": 4, "disagree": 0}, "on_each_pair's_order": {"agree": 6, "disagree": 0}}, "r²SCAN against r²SCAN+rVV10": {"on_each_member's_sign": {"agree": 4, "disagree": 0}, "on_each_pair's_order": {"agree": 6, "disagree": 0}, "mean_difference": 0.0375, "mean_absolute_difference_as_percent_of_the_mean_size": 0.7, "mean_absolute_difference_in_changes_between_members_as_percent_of_their_mean_size": 13.5}, "PBEsol against r²SCAN+rVV10": {"on_each_member's_sign": {"agree": 4, "disagree": 0}, "on_each_pair's_order": {"agree": 6, "disagree": 0}, "mean_difference": 0.98, "mean_absolute_difference_as_percent_of_the_mean_size": 6.6, "mean_absolute_difference_in_changes_between_members_as_percent_of_their_mean_size": 15.2}, "LDA against r²SCAN+rVV10": {"on_each_member's_sign": {"agree": 4, "disagree": 0}, "on_each_pair's_order": {"agree": 6, "disagree": 0}, "mean_difference": 0.693, "mean_absolute_difference_as_percent_of_the_mean_size": 4.7, "mean_absolute_difference_in_changes_between_members_as_percent_of_their_mean_size": 27.1}, "HSE06 against r²SCAN+rVV10": {"on_each_member's_sign": {"agree": 4, "disagree": 0}, "on_each_pair's_order": {"agree": 6, "disagree": 0}, "mean_difference": -0.147, "mean_absolute_difference_as_percent_of_the_mean_size": 1.3, "mean_absolute_difference_in_changes_between_members_as_percent_of_their_mean_size": 17.1}}}, {"quantity": "the wurtzite phase's e33, in C/m²", "methods_and_checks": ["DFT, for one domain at 0 K, from structures that the learned potential PET-MAD proposed. Each functional has its own relaxations. This quantity wasn't checked against measurements in GaN."], "members": [{"member": "Mg", "r²SCAN+rVV10": 1.83, "r²SCAN": 1.71, "PBEsol": 1.79, "LDA": 1.97, "HSE06": 1.76}, {"member": "Ca", "r²SCAN+rVV10": 1.5, "r²SCAN": 1.37, "PBEsol": 1.48, "LDA": 1.62, "HSE06": 1.34}, {"member": "Zn", "r²SCAN+rVV10": 1.78, "r²SCAN": 1.66, "PBEsol": 1.82, "LDA": 1.95, "HSE06": 1.69}, {"member": "Be", "r²SCAN+rVV10": 1.98, "r²SCAN": 1.87, "PBEsol": 2.09, "LDA": 2.23, "HSE06": 1.98}, {"member": "Sr", "note": "No value in r²SCAN+rVV10. It had 1 of its 24 columns turn over."}], "agreement": {"margin": 0.015, "all methods": {"on_each_member's_sign": {"agree": 4, "disagree": 0}, "on_each_pair's_order": {"agree": 5, "disagree": 1}}, "r²SCAN against r²SCAN+rVV10": {"on_each_member's_sign": {"agree": 4, "disagree": 0}, "on_each_pair's_order": {"agree": 6, "disagree": 0}, "mean_difference": -0.12, "mean_absolute_difference_as_percent_of_the_mean_size": 6.8, "mean_absolute_difference_in_changes_between_members_as_percent_of_their_mean_size": 4.0}, "PBEsol against r²SCAN+rVV10": {"on_each_member's_sign": {"agree": 4, "disagree": 0}, "on_each_pair's_order": {"agree": 5, "disagree": 1}, "mean_difference": 0.0225, "mean_absolute_difference_as_percent_of_the_mean_size": 3.0, "mean_absolute_difference_in_changes_between_members_as_percent_of_their_mean_size": 34.2}, "LDA against r²SCAN+rVV10": {"on_each_member's_sign": {"agree": 4, "disagree": 0}, "on_each_pair's_order": {"agree": 6, "disagree": 0}, "mean_difference": 0.17, "mean_absolute_difference_as_percent_of_the_mean_size": 9.6, "mean_absolute_difference_in_changes_between_members_as_percent_of_their_mean_size": 28.2}, "HSE06 against r²SCAN+rVV10": {"on_each_member's_sign": {"agree": 4, "disagree": 0}, "on_each_pair's_order": {"agree": 6, "disagree": 0}, "mean_difference": -0.08, "mean_absolute_difference_as_percent_of_the_mean_size": 4.5, "mean_absolute_difference_in_changes_between_members_as_percent_of_their_mean_size": 33.6}}}, {"quantity": "the wurtzite phase's d33 with its plane clamped, in pm/V", "methods_and_checks": ["DFT, for one domain at 0 K, from structures that the learned potential PET-MAD proposed. Each functional has its own relaxations. This quantity wasn't checked against measurements in GaN."], "members": [{"member": "Mg", "r²SCAN+rVV10": 7.48, "r²SCAN": 6.95, "PBEsol": 7.81, "LDA": 8.19, "HSE06": 7.21}, {"member": "Ca", "r²SCAN+rVV10": 6.94, "r²SCAN": 6.37, "PBEsol": 7.24, "LDA": 7.57, "HSE06": 6.15}, {"member": "Zn", "r²SCAN+rVV10": 6.62, "r²SCAN": 6.23, "PBEsol": 7.24, "LDA": 7.26, "HSE06": 6.38}, {"member": "Be", "r²SCAN+rVV10": 6.99, "r²SCAN": 6.66, "PBEsol": 7.84, "LDA": 7.88, "HSE06": 7.04}, {"member": "Sr", "note": "No value in r²SCAN+rVV10. It had 1 of its 24 columns turn over."}], "agreement": {"margin": 0.05, "all methods": {"on_each_member's_sign": {"agree": 4, "disagree": 0}, "on_each_pair's_order": {"agree": 3, "disagree": 1, "too_close_to_tell": 2}}, "r²SCAN against r²SCAN+rVV10": {"on_each_member's_sign": {"agree": 4, "disagree": 0}, "on_each_pair's_order": {"agree": 5, "disagree": 0, "too_close_to_tell": 1}, "mean_difference": -0.455, "mean_absolute_difference_as_percent_of_the_mean_size": 6.5, "mean_absolute_difference_in_changes_between_members_as_percent_of_their_mean_size": 32.7}, "PBEsol against r²SCAN+rVV10": {"on_each_member's_sign": {"agree": 4, "disagree": 0}, "on_each_pair's_order": {"agree": 3, "disagree": 0, "too_close_to_tell": 3}, "mean_difference": 0.525, "mean_absolute_difference_as_percent_of_the_mean_size": 7.5, "mean_absolute_difference_in_changes_between_members_as_percent_of_their_mean_size": 73.8}, "LDA against r²SCAN+rVV10": {"on_each_member's_sign": {"agree": 4, "disagree": 0}, "on_each_pair's_order": {"agree": 5, "disagree": 0, "too_close_to_tell": 1}, "mean_difference": 0.717, "mean_absolute_difference_as_percent_of_the_mean_size": 10.2, "mean_absolute_difference_in_changes_between_members_as_percent_of_their_mean_size": 32.3}, "HSE06 against r²SCAN+rVV10": {"on_each_member's_sign": {"agree": 4, "disagree": 0}, "on_each_pair's_order": {"agree": 4, "disagree": 1, "too_close_to_tell": 1}, "mean_difference": -0.313, "mean_absolute_difference_as_percent_of_the_mean_size": 4.8, "mean_absolute_difference_in_changes_between_members_as_percent_of_their_mean_size": 97.0}}}, {"quantity": "the wurtzite phase's thickness coupling kt², in %", "methods_and_checks": ["DFT, for one domain at 0 K, from structures that the learned potential PET-MAD proposed. Each functional has its own relaxations. This quantity wasn't checked against measurements in GaN."], "members": [{"member": "Mg", "r²SCAN+rVV10": 10.3, "r²SCAN": 9.0, "PBEsol": 10.0, "LDA": 11.4, "HSE06": 9.8}, {"member": "Ca", "r²SCAN+rVV10": 7.6, "r²SCAN": 6.3, "PBEsol": 7.4, "LDA": 8.6, "HSE06": 6.0}, {"member": "Zn", "r²SCAN+rVV10": 8.2, "r²SCAN": 7.2, "PBEsol": 8.5, "LDA": 9.2, "HSE06": 7.7}, {"member": "Be", "r²SCAN+rVV10": 8.8, "r²SCAN": 8.0, "PBEsol": 9.6, "LDA": 10.3, "HSE06": 8.9}, {"member": "Sr", "note": "No value in r²SCAN+rVV10. It had 1 of its 24 columns turn over."}], "agreement": {"margin": 0.15, "all methods": {"on_each_member's_sign": {"agree": 4, "disagree": 0}, "on_each_pair's_order": {"agree": 6, "disagree": 0}}, "r²SCAN against r²SCAN+rVV10": {"on_each_member's_sign": {"agree": 4, "disagree": 0}, "on_each_pair's_order": {"agree": 6, "disagree": 0}, "mean_difference": -1.1, "mean_absolute_difference_as_percent_of_the_mean_size": 12.6, "mean_absolute_difference_in_changes_between_members_as_percent_of_their_mean_size": 20.7}, "PBEsol against r²SCAN+rVV10": {"on_each_member's_sign": {"agree": 4, "disagree": 0}, "on_each_pair's_order": {"agree": 6, "disagree": 0}, "mean_difference": 0.15, "mean_absolute_difference_as_percent_of_the_mean_size": 4.6, "mean_absolute_difference_in_changes_between_members_as_percent_of_their_mean_size": 43.7}, "LDA against r²SCAN+rVV10": {"on_each_member's_sign": {"agree": 4, "disagree": 0}, "on_each_pair's_order": {"agree": 6, "disagree": 0}, "mean_difference": 1.15, "mean_absolute_difference_as_percent_of_the_mean_size": 13.2, "mean_absolute_difference_in_changes_between_members_as_percent_of_their_mean_size": 18.4}, "HSE06 against r²SCAN+rVV10": {"on_each_member's_sign": {"agree": 4, "disagree": 0}, "on_each_pair's_order": {"agree": 6, "disagree": 0}, "mean_difference": -0.625, "mean_absolute_difference_as_percent_of_the_mean_size": 7.7, "mean_absolute_difference_in_changes_between_members_as_percent_of_their_mean_size": 58.6}}}, {"quantity": "the wurtzite phase's C33, in GPa", "methods_and_checks": ["DFT, for one domain at 0 K, from structures that the learned potential PET-MAD proposed. Each functional has its own relaxations. Against measurements, the stiffness of stress-free cells in r²SCAN+rVV10 had errors of −2 to +5% (5 values) in GaN."], "members": [{"member": "Mg", "r²SCAN+rVV10": 245.0, "r²SCAN": 246.0, "PBEsol": 230.0, "LDA": 241.0, "HSE06": 245.0}, {"member": "Ca", "r²SCAN+rVV10": 216.0, "r²SCAN": 215.0, "PBEsol": 204.0, "LDA": 214.0, "HSE06": 218.0}, {"member": "Zn", "r²SCAN+rVV10": 269.0, "r²SCAN": 267.0, "PBEsol": 251.0, "LDA": 269.0, "HSE06": 264.0}, {"member": "Be", "r²SCAN+rVV10": 283.0, "r²SCAN": 281.0, "PBEsol": 266.0, "LDA": 283.0, "HSE06": 281.0}, {"member": "Sr", "note": "No value in r²SCAN+rVV10. It had 1 of its 24 columns turn over."}], "agreement": {"margin": 1.5, "all methods": {"on_each_member's_sign": {"agree": 4, "disagree": 0}, "on_each_pair's_order": {"agree": 6, "disagree": 0}}, "r²SCAN against r²SCAN+rVV10": {"on_each_member's_sign": {"agree": 4, "disagree": 0}, "on_each_pair's_order": {"agree": 6, "disagree": 0}, "mean_difference": -1.0, "mean_absolute_difference_as_percent_of_the_mean_size": 0.6, "mean_absolute_difference_in_changes_between_members_as_percent_of_their_mean_size": 4.4}, "PBEsol against r²SCAN+rVV10": {"on_each_member's_sign": {"agree": 4, "disagree": 0}, "on_each_pair's_order": {"agree": 6, "disagree": 0}, "mean_difference": -15.5, "mean_absolute_difference_as_percent_of_the_mean_size": 6.1, "mean_absolute_difference_in_changes_between_members_as_percent_of_their_mean_size": 8.9}, "LDA against r²SCAN+rVV10": {"on_each_member's_sign": {"agree": 4, "disagree": 0}, "on_each_pair's_order": {"agree": 6, "disagree": 0}, "mean_difference": -1.5, "mean_absolute_difference_as_percent_of_the_mean_size": 0.6, "mean_absolute_difference_in_changes_between_members_as_percent_of_their_mean_size": 6.2}, "HSE06 against r²SCAN+rVV10": {"on_each_member's_sign": {"agree": 4, "disagree": 0}, "on_each_pair's_order": {"agree": 6, "disagree": 0}, "mean_difference": -1.25, "mean_absolute_difference_as_percent_of_the_mean_size": 0.9, "mean_absolute_difference_in_changes_between_members_as_percent_of_their_mean_size": 10.2}}}]}